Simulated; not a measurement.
{"formula": "Ta5As4", "space_group": "I4/m", "property": "relaxed structure and formation energy", "method": {"name": "r²SCAN", "program": "dft", "known_error": "On compounds other than oxides and halides in our tests, it missed measured formation enthalpies by 0.06 eV per atom and volumes by 1.6% on average. Its competing phases and elements may have used any of our builds. Put on one zero, their energies agreed within 0.13 meV per atom in nine of ten, but about one magnetic run in fifty ended in another state."}, "notes": ["A learned potential took the relaxation's first steps, and DFT finished it. No distortion of lower symmetry was looked for, except any that an order of spins or orbitals brings, so the crystal may be unstable against one.", "The values with spin–orbit coupling rest on a further run, with no atom moved. All the others leave it out.", "The hull is built from a list of measured and predicted phases of these elements, in the same method. Most of those were relaxed by a learned potential and then loosely by DFT, which in a few left the potential's cell as it was.", "In our tests the cohesive energies of 22 transition metals missed by 0.4 eV per atom on average, and a compound carries its elements' errors in proportion.", "The states at the Fermi level are averaged over about 0.1 eV.", "A label such as Ta1 counts that element's sites, in the structure's order.", "The formation energy is relative to bcc Ta and black As (not its usual form).", "Our list of phases has no other structure of this formula, so none was compared."], "structure": {"cell": {"a": 9.837, "c": 3.446}, "sites": [["Ta", "2a", 0, 0, 0], ["Ta", "8h", 0.3054, 0.3686, 0], ["As", "8h", 0.0526, 0.2826, 0]], "relaxed_in": "r²SCAN", "before_relaxation": {"source": "a measured one from the Crystallography Open Database", "space_group": "I4/m", "cell": {"a": 9.797, "c": 3.43}, "sites": [["Ta", "2a", 0, 0, 0], ["Ta", "8h", 0.305, 0.3682, 0], ["As", "8h", 0.0518, 0.284, 0]]}}, "values": {"formation_energy_eV_per_atom": -0.597, "energy_above_hull_meV_per_atom": 0, "cohesive_energy_eV_per_atom": 6.29, "band_gap_eV": 0.0, "states_at_fermi_level_per_eV_per_atom": 0.29, "unenhanced_sommerfeld_coefficient_mJ_per_K2_per_mol_of_atoms": 0.69, "density_g_per_cm3": 12.0, "volume_Å3_per_atom": 18.52, "magnetic_order": "none", "formation_energy_with_spin_orbit_eV_per_atom": -0.603, "band_gap_with_spin_orbit_eV": 0.0, "states_at_fermi_level_with_spin_orbit_per_eV_per_atom": 0.29, "dimensions_of_bonding": 3, "is_polar": false, "nearest_neighbours_Å": {"Ta–As": 2.63}, "neighbours": {"Ta1": "4 As at 2.83 Å and 10 Ta (8 at 2.88 and 2 at 3.45 Å)", "Ta2": "5 As (1 at 2.63, 2 at 2.64 and 2 at 2.67 Å) and 8 Ta at 2.88 to 3.45 Å", "As": "6 Ta at 2.63 to 2.83 Å"}, "lowest_mixture_of_other_formulas": [{"formula": "TaAs", "space_group": "I4_1md", "share_of_atoms": 0.778, "formation_energy_eV_per_atom": -0.636, "structure_is_from": "the Materials Project"}, {"formula": "Ta3As", "space_group": "P4_2/n", "share_of_atoms": 0.222, "formation_energy_eV_per_atom": -0.402, "structure_is_from": "the Materials Project"}], "energy_above_that_mixture_meV_per_atom": -13}, "measured": ["Measured at an unlisted temperature: a = 9.797 Å and c = 3.430 Å (Dronskowski et al., Zeitschrift für Kristallographie 198, 101, 1992; COD 8104117). The relaxed volume is 1.3% larger. In the measured cell, the relaxed fractional coordinates put every atom within 0.02 Å of its measured place.", "Measured: volume 18.29 Å³/atom (diffraction)."], "notes_on_the_results": {"notes": ["Through its 4 As, Ta1 shares edges with 8 Ta, and corners with 4 Ta (Ta–As–Ta 119°). Through its 5 As, Ta2 shares edges with 8 Ta, and corners with 9 Ta (Ta–As–Ta 119 to 139°).", "The relaxed crystal is itself among the listed phases, one from the Materials Project, and the Materials Project or the COD lists a sample in its space group.", "No lower state came from starting with parallel spins."]}, "run_times": {"relaxation_and_ground_state": ["r²SCAN single point, 5 runs (9 atoms): from 4 s (180 k-points, light settings) to 13 s (180 k-points, spin-polarised, light settings) on 4 vCPUs (AMD EPYC), summing to 38 s.", "r²SCAN relaxation (9 atoms, 324 k-points, 7 steps): 6 s on 16 vCPUs (AMD EPYC).", "r²SCAN single point with band energies (9 atoms, 324 k-points, bands at 180 k-points): 7 s on 16 vCPUs (AMD EPYC).", "r²SCAN single point with density of states (9 atoms, 135 k-points, 1,080-point k-mesh for the density of states): 5 s on 16 vCPUs (AMD EPYC).", "r²SCAN+SOC single point with density of states (9 atoms, 135 k-points, 1,080-point k-mesh for the density of states): 20 s on 16 vCPUs (AMD EPYC).", "Together these used 13 vCPU-minutes."]}}